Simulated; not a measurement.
{"formula": "YbO(OH)", "space_group": "P2_1/m", "property": "electronic permittivity and Born charges", "method": {"name": "HSE06 perturbation theory, with the ions held, on the structure from r²SCAN, in its magnetic order", "program": "dft", "known_error": "In our tests of HSE06 on 15 magnetic insulators, beside four in which it gave no value or didn't finish, the electronic permittivity was typically 6% from the measured one, and no crystal's mean error was much over 10%, except in two compounds of Eu, whose values were 20 and 51% too high, but no tested crystal was molecular or hydrogen-bonded."}, "notes": ["The indices and the reflectance, at normal incidence, hold well below the gap and above the vibrations, and the polarisability is by Clausius and Mossotti's relation. A single permittivity is a mean over directions, and the single index and the reflectance follow from the mean electronic permittivity. The principal indices are listed lowest first, and the birefringence is their spread.", "Tensors have x along a and y in the plane of a and b, and a Born tensor is that of the atom at its site's listed position, with a row for each direction of the field. An element's sites are numbered in the structure's order.", "The structure's stability wasn't tested in HSE06.", "The values leave out spin–orbit coupling.", "The remaining notes are on the crystal's structure and ground state.", "r²SCAN binds trivalent Yb too weakly, by about 0.6 eV for each Yb atom beyond its usual error, and divalent YbCl₂ by 0.4, in our tests against measurement. It also puts Yb's filled 4f levels too high, which narrows the gap of a compound of divalent Yb or closes it.", "Beside the open 4f shell of trivalent Ce, Eu or Yb, the gap in r²SCAN usually opens at the 4f levels, and was 4 to 8 times too narrow in our tests on five oxides.", "With spin–orbit coupling a gap in r²SCAN is usually too narrow, so it needn't be nearer the real one than the gap without.", "r²SCAN can choose the wrong magnetic order, or give one to a crystal that really has none."], "caution": "Some of these results are doubtful; see the notes after them.", "structure": {"cell": {"a": 4.26, "b": 3.563, "c": 5.839, "beta": 109.07}, "sites": [["Yb", "2e", 0.1696, 0.25, 0.3116], ["O", "2e", 0.7335, 0.25, 0.4453], ["O", "2e", 0.7512, 0.25, 0.9365], ["H", "2e", 0.5186, 0.25, 0.9188]], "relaxed_in": "r²SCAN", "starting_structure": "a calculated one from the Materials Project"}, "values": {"electronic_permittivity": 3.42, "refractive_index": 1.85, "principal_refractive_indices": [1.81, 1.866, 1.871], "birefringence": 0.061, "reflectance_below_the_gap": 0.089, "electronic_polarisability_Å3_per_formula_unit": 4.46, "electronic_permittivity_tensor": [[3.48, 0, -0.02], [0, 3.5, 0], [-0.02, 0, 3.28]], "born_charges_e": [{"site": "Yb", "mean": 3.55, "tensor": [[3.66, 0, 0.02], [0, 3.64, 0], [0.01, 0, 3.34]]}, {"site": "O1", "mean": -2.33, "tensor": [[-2.77, 0, 0.04], [0, -2.4, 0], [0.03, 0, -1.81]]}, {"site": "O2", "mean": -1.64, "tensor": [[-1.22, 0, 0.02], [0, -1.73, 0], [0.03, 0, -1.97]]}, {"site": "H", "mean": 0.42, "tensor": [[0.33, 0, -0.09], [0, 0.49, 0], [-0.08, 0, 0.44]]}]}, "ground_state": {"method": "r²SCAN", "program": "dft", "energy_above_hull_meV_per_atom": 0, "magnetic_order": "antiferromagnetic", "kind_of_order_is_decided_in_this_method": false}, "notes_on_the_results": {"notes": ["Where the gap without exact exchange is narrow or closed, as it is here, HSE06's electronic permittivity can be far off.", "The remaining notes are on the crystal's structure and ground state.", "Learned potentials relaxed some other structures of this formula and put them higher, and DFT didn't calculate them, so one may still be lower.", "The magnetic order is undecided, since the lowest states are too close to rank with confidence."]}, "run_times": {"this_property": ["HSE06 single point (16 atoms, 50 k-points, spin-polarised): 6.8 min on 16 vCPUs (AMD EPYC).", "HSE06 DFPT permittivity and Born charges with their ground state (16 atoms, 50 k-points, spin-polarised): 26 min on 32 vCPUs (AMD EPYC).", "Together these used 16 vCPU-hours."]}}